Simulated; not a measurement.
{"material": "amorphous SiO₂/largely crystalline HfO₂ with an oxide layer of 75% Mg and 25% Ba", "family": "dipole layers between amorphous silica and largely crystalline hafnia", "design": {"dopant": "Mg", "codopant": "Ba", "share": 25}, "added_cations_1e14_per_cm2": {"Ba": 1.81, "Mg": 5.44}, "method": "Learned potentials made this structure. NEP89 quenched the two films, and PET-MAD relaxed them, and then, with every mass set to 25 u, melted the middle of the stack at 5000 K, held it at 3200 K for 4.5 ps, cooled it to 1400 K in 9 ps and then to 100 K, and relaxed it. r²SCAN at 500 eV (PAW, Γ point, dipole correction) then relaxed it for up to 12 steps, towards 0.12 eV/Å. Atoms tagged 0 stayed where the potentials put them, and those tagged 2 moved as one body. The undoped stacks' and crystalline oxides' values were calculated beforehand in the DFT code, with the same PAW files. A threshold shift is the vacuum step of a blank, which is the same stack with a layer of HfO₂, less this stack's.", "check_against_measurements": "This method missed its check: for six elements, differences between mean shifts were 0.32 V off, where 0.25 was allowed and predicting no change gives 0.44. That supports a large change's direction, and not its size. The other quantities are unchecked. No measured shift was compared for Ba.", "limits": "There is no silicon channel, gate metal or fixed charge, and the layer was put at the interface by hand. The potentials have no explicit long-range electrostatics. PET-MAD's energies favour large dipoles more than r²SCAN's do, so it probably exaggerates differences between layers. The slab's free faces can set its gap. The melt's height is fixed by an assumed volume for each oxide, which the added thickness mostly repeats.", "note": "This is one small glass. Its step scatters from glass to glass by 0.6 to 1.2 V, depending on the layer, so only the mean of many is a prediction. A state's shares are as the DFT code divides it among the atoms, and another division would give other shares.", "zero_of_the_shifts": "The blank only adds HfO₂ to HfO₂, which should shift nothing, yet its vacuum step lies 0.26 ± 0.05 V from that of the stack with no layer, for an unknown cause. So the zero of these shifts is unsure by about that much, and those from the blank were mostly more negative than the measured ones.", "threshold_shift_of_all_cells_V": {"mean": -0.705, "standard_error": 0.079, "cells": 128, "mean_from_the_stack_with_no_layer": -0.441}, "r2SCAN": {"vacuum_step_hafnia_less_silica_eV": 0.422, "slab_gap_eV": 3.065, "highest_filled_state_shares": {"O": 0.94, "Si": 0.01, "Hf": 0.03, "Mg": 0.01, "Ba": 0.01}, "lowest_empty_state_shares": {"O": 0.65, "Si": 0.27, "Hf": 0.01, "Mg": 0.06, "Ba": 0.02}, "threshold_shift_V": -1.774, "largest_force_left_eV_per_angstrom": 0.085, "dopants": {"Ba": {"effective_coordination_number": 5.16, "oxygen_bond_angstrom": 2.737, "share_of_its_oxygens_on_Si": 0.4, "share_of_its_oxygens_on_Hf": 0.6}, "Mg": {"effective_coordination_number": 4.04, "oxygen_bond_angstrom": 2.005, "share_of_its_oxygens_on_Si": 0.73, "share_of_its_oxygens_on_Hf": 0.45}}, "Si_O_Si_bridges": 41, "oxygens_on_one_Si": 13, "O_O_bonds": 0}, "structure_from_the_learned_potentials": {"cell_angstrom": [10.5, 10.5, 28.0], "elements": "O O O O Si O O Si O Si O Si O O O O O Si Si O O Si Si Si O Si O O O Si O O O Si Si O O O Si O Si O O Si O Si O O Si O O O O O Si O O O O O O Si O Si Si O O O Si O O Si O O Hf O O O O O Hf O Hf Hf O O O Hf Hf O Hf Hf O O Hf Hf O O O O O O O O O Hf O O Hf Hf O O O O O O O Hf O O O Hf Hf Hf O Hf Hf O O O Hf O O O Hf O O O Hf O Hf O Hf O O O Mg O Mg Mg O Mg Mg Ba O Ba Mg O O O", "tags": "1110101011001110101010100111111101010000011100000000000110011100111100011122121222121121222221111111221212212122121121211121112222122112211121221111111111111111", "positions_angstrom": [[4.479, 5.028, 11.74], [7.721, 8.294, 9.697], [9.61, 2.302, 12.192], [5.884, 2.443, 5.527], [4.035, 1.206, 10.881], [0.564, 1.267, 5.442], [8.345, 9.907, 11.771], [8.22, 1.629, 8.327], [8.839, 6.002, 9.369], [4.765, 4.997, 10.166], [4.979, 0.571, 7.292], [3.121, 4.092, 7.71], [0.979, 0.011, 12.289], [1.092, 9.408, 9.992], [2.071, 8.098, 12.159], [8.508, 2.124, 5.287], [9.246, 7.375, 11.587], [9.2, 8.319, 5.904], [1.528, 8.12, 9.047], [8.0, 7.351, 5.298], [5.644, 1.067, 10.064], [5.835, 0.018, 8.545], [7.896, 8.38, 11.369], [1.862, 1.843, 8.804], [3.276, 1.653, 5.658], [4.51, 7.689, 9.079], [8.102, 2.028, 9.888], [3.482, 4.801, 9.159], [0.677, 6.884, 9.584], [2.097, 7.74, 13.793], [0.0, 5.215, 11.548], [1.994, 9.289, 14.376], [7.012, 6.582, 7.575], [9.981, 6.298, 10.519], [3.934, 6.487, 6.197], [3.043, 7.982, 9.659], [9.583, 1.3, 7.524], [5.411, 6.386, 5.502], [4.66, 1.943, 6.477], [0.157, 7.94, 5.255], [6.974, 6.236, 5.974], [3.409, 10.255, 11.216], [3.263, 1.877, 9.65], [8.431, 2.902, 13.085], [1.915, 0.639, 7.712], [9.534, 1.0, 5.92], [1.792, 3.168, 7.842], [2.84, 7.321, 5.337], [8.152, 7.243, 8.535], [7.395, 0.229, 8.139], [2.162, 9.77, 5.452], [4.149, 7.168, 7.638], [7.429, 4.682, 5.656], [3.195, 5.057, 6.422], [1.643, 8.293, 5.834], [1.331, 1.305, 14.61], [5.312, 6.521, 9.852], [9.048, 9.944, 5.653], [7.467, 2.858, 7.569], [6.663, 7.801, 12.204], [5.893, 3.774, 9.945], [0.818, 10.411, 14.007], [4.41, 3.12, 7.566], [1.981, 0.748, 6.067], [6.662, 2.487, 10.53], [0.716, 1.735, 9.909], [5.31, 9.107, 9.024], [4.218, 2.147, 12.132], [7.337, 3.072, 5.961], [9.196, 7.953, 7.507], [1.437, 8.235, 7.431], [1.95, 9.512, 11.4], [9.478, 2.401, 16.947], [0.621, 8.251, 19.189], [2.325, 0.451, 22.317], [0.572, 6.85, 22.741], [7.039, 3.529, 16.33], [2.328, 9.698, 20.733], [6.656, 0.231, 15.164], [5.826, 9.705, 20.73], [9.324, 0.452, 22.315], [5.825, 7.178, 20.93], [7.598, 1.555, 16.332], [5.825, 0.455, 22.314], [6.704, 5.462, 18.077], [9.857, 10.005, 14.414], [5.825, 1.928, 20.924], [5.795, 3.594, 18.181], [7.576, 8.292, 21.213], [7.576, 4.409, 22.686], [5.824, 5.704, 22.318], [0.576, 3.037, 21.215], [4.076, 4.408, 22.69], [7.664, 3.082, 19.084], [4.071, 5.66, 15.674], [9.458, 3.73, 18.439], [3.938, 0.265, 18.652], [1.147, 5.562, 18.14], [8.898, 6.445, 15.036], [7.358, 8.41, 19.079], [0.575, 4.407, 22.686], [9.326, 7.173, 20.92], [9.636, 8.133, 16.987], [7.578, 6.852, 22.74], [4.452, 3.882, 16.638], [7.576, 3.042, 21.212], [2.325, 7.17, 20.927], [0.826, 6.815, 14.175], [4.074, 8.29, 21.217], [0.12, 6.604, 16.271], [7.575, 9.659, 22.688], [0.574, 9.657, 22.684], [5.913, 1.586, 17.57], [2.325, 1.92, 20.926], [3.963, 3.162, 19.095], [5.554, 9.083, 17.297], [4.073, 6.85, 22.745], [5.715, 7.259, 18.189], [9.326, 1.923, 20.926], [9.232, 5.24, 17.179], [4.071, 8.039, 19.175], [2.263, 7.239, 18.496], [4.074, 3.041, 21.215], [9.5, 9.376, 18.444], [8.023, 0.204, 17.912], [2.208, 1.056, 18.904], [2.324, 5.701, 22.319], [5.824, 4.456, 20.732], [4.074, 1.6, 22.741], [4.076, 9.659, 22.69], [2.571, 4.072, 17.731], [7.574, 1.602, 22.739], [9.322, 9.701, 20.73], [8.24, 1.911, 14.315], [6.039, 10.328, 18.662], [9.326, 4.45, 20.729], [0.575, 1.598, 22.744], [0.586, 0.175, 18.052], [7.454, 5.45, 16.006], [1.91, 7.66, 16.645], [9.325, 5.703, 22.313], [5.842, 6.754, 16.164], [0.576, 8.287, 21.212], [2.327, 4.449, 20.734], [0.769, 2.972, 19.087], [2.293, 2.089, 17.18], [9.568, 6.071, 13.25], [3.565, 7.084, 14.075], [5.251, 6.607, 12.923], [5.284, 3.639, 12.941], [6.923, 2.678, 12.113], [8.066, 10.412, 13.815], [9.913, 0.743, 11.095], [4.13, 0.173, 15.796], [2.206, 4.835, 15.825], [1.411, 3.285, 12.434], [0.575, 1.477, 16.431], [8.422, 4.444, 13.438], [5.436, 5.054, 14.251], [3.843, 5.951, 17.831]]}, "structure_after_r2SCAN": {"cell_angstrom": [10.5, 10.5, 28.0], "elements": "O O O O Si O O Si O Si O Si O O O O O Si Si O O Si Si Si O Si O O O Si O O O Si Si O O O Si O Si O O Si O Si O O Si O O O O O Si O O O O O O Si O Si Si O O O Si O O Si O O Hf O O O O O Hf O Hf Hf O O O Hf Hf O Hf Hf O O Hf Hf O O O O O O O O O Hf O O Hf Hf O O O O O O O Hf O O O Hf Hf Hf O Hf Hf O O O Hf O O O Hf O O O Hf O Hf O Hf O O O Mg O Mg Mg O Mg Mg Ba O Ba Mg O O O", "tags": "1110101011001110101010100111111101010000011100000000000110011100111100011122121222121121222221111111221212212122121121211121112222122112211121221111111111111111", "positions_angstrom": [[4.471, 4.995, 11.726], [7.702, 8.321, 9.647], [9.702, 2.545, 12.088], [5.884, 2.443, 5.527], [4.01, 1.216, 10.885], [0.564, 1.267, 5.442], [8.368, 9.968, 11.687], [8.22, 1.629, 8.327], [8.836, 6.005, 9.345], [4.758, 4.983, 10.159], [4.979, 0.571, 7.292], [3.121, 4.092, 7.71], [0.922, -0.026, 12.204], [1.087, 9.387, 9.909], [2.023, 8.076, 12.038], [8.508, 2.124, 5.287], [9.289, 7.456, 11.473], [9.2, 8.319, 5.904], [1.544, 8.087, 9.034], [8.0, 7.351, 5.298], [5.637, 1.07, 10.052], [5.835, 0.018, 8.545], [7.931, 8.442, 11.3], [1.862, 1.843, 8.804], [3.276, 1.653, 5.658], [4.52, 7.681, 9.08], [8.089, 2.036, 9.879], [3.487, 4.814, 9.141], [0.712, 6.82, 9.521], [2.067, 7.68, 13.653], [-0.062, 5.234, 11.54], [1.992, 9.219, 14.26], [7.012, 6.582, 7.575], [10.002, 6.298, 10.471], [3.934, 6.487, 6.197], [3.055, 7.964, 9.647], [9.583, 1.3, 7.524], [5.411, 6.386, 5.502], [4.66, 1.943, 6.477], [0.157, 7.94, 5.255], [6.974, 6.236, 5.974], [3.377, 10.263, 11.19], [3.268, 1.89, 9.642], [8.485, 2.951, 13.022], [1.915, 0.639, 7.712], [9.534, 1.0, 5.92], [1.792, 3.168, 7.842], [2.84, 7.321, 5.337], [8.152, 7.243, 8.535], [7.395, 0.229, 8.139], [2.162, 9.77, 5.452], [4.149, 7.168, 7.638], [7.429, 4.682, 5.656], [3.195, 5.057, 6.422], [1.643, 8.293, 5.834], [1.386, 1.27, 14.444], [5.318, 6.513, 9.858], [9.048, 9.944, 5.653], [7.467, 2.858, 7.569], [6.717, 7.84, 12.152], [5.89, 3.773, 9.911], [0.841, 10.368, 13.898], [4.41, 3.12, 7.566], [1.981, 0.748, 6.067], [6.651, 2.489, 10.519], [0.68, 1.696, 9.829], [5.303, 9.107, 9.006], [4.274, 2.13, 12.138], [7.337, 3.072, 5.961], [9.196, 7.953, 7.507], [1.437, 8.235, 7.431], [1.911, 9.51, 11.322], [9.59, 2.416, 16.676], [0.715, 8.139, 18.855], [2.42, 0.371, 21.979], [0.668, 6.769, 22.403], [7.042, 3.487, 16.017], [2.423, 9.618, 20.394], [6.702, 0.28, 14.96], [5.921, 9.625, 20.391], [9.419, 0.372, 21.977], [5.92, 7.098, 20.592], [7.704, 1.584, 16.127], [5.92, 0.375, 21.975], [6.716, 5.464, 17.691], [9.897, 9.983, 14.381], [5.92, 1.848, 20.585], [5.84, 3.598, 17.851], [7.671, 8.212, 20.875], [7.671, 4.329, 22.348], [5.92, 5.624, 21.98], [0.672, 2.957, 20.877], [4.171, 4.328, 22.351], [7.766, 3.122, 18.73], [3.986, 5.649, 15.54], [9.581, 3.805, 18.106], [4.073, 0.17, 18.411], [1.012, 5.391, 17.836], [8.738, 6.665, 14.789], [7.507, 8.349, 18.765], [0.67, 4.327, 22.348], [9.421, 7.093, 20.582], [9.739, 8.143, 16.714], [7.673, 6.772, 22.402], [4.474, 3.796, 16.278], [7.671, 2.961, 20.874], [2.42, 7.09, 20.588], [0.782, 6.733, 13.967], [4.169, 8.21, 20.878], [0.027, 6.558, 16.0], [7.671, 9.579, 22.35], [0.669, 9.577, 22.345], [5.988, 1.583, 17.327], [2.42, 1.84, 20.587], [4.013, 3.028, 18.771], [5.703, 9.118, 17.049], [4.168, 6.77, 22.407], [5.859, 7.304, 17.925], [9.421, 1.843, 20.587], [9.196, 5.153, 16.696], [4.112, 7.879, 18.808], [2.29, 7.027, 18.221], [4.17, 2.961, 20.876], [9.578, 9.349, 18.193], [8.144, 0.21, 17.674], [2.349, 0.929, 18.648], [2.42, 5.621, 21.98], [5.92, 4.376, 20.393], [4.17, 1.52, 22.403], [4.172, 9.578, 22.352], [2.547, 3.88, 17.46], [7.669, 1.522, 22.4], [9.418, 9.621, 20.392], [8.419, 1.851, 14.156], [6.16, 10.369, 18.403], [9.421, 4.37, 20.39], [0.67, 1.518, 22.406], [0.666, 0.096, 17.836], [7.336, 5.436, 15.547], [2.075, 7.338, 16.305], [9.42, 5.623, 21.974], [5.698, 6.802, 15.931], [0.671, 8.206, 20.874], [2.422, 4.369, 20.395], [0.89, 2.899, 18.741], [2.418, 1.899, 16.89], [9.464, 6.147, 13.094], [3.514, 6.96, 13.847], [5.278, 6.647, 12.831], [5.327, 3.633, 12.944], [6.962, 2.727, 12.083], [8.12, 10.351, 13.71], [9.939, 0.908, 11.101], [4.245, 0.235, 15.566], [2.184, 4.586, 15.478], [1.45, 3.589, 13.007], [0.624, 1.363, 16.27], [8.377, 4.464, 13.53], [5.588, 5.131, 14.133], [3.751, 5.648, 17.648]]}, "run_times": ["melt and quench of 2 cells with the learned potential PET-MAD, 64 runs (160 atoms): 1,922 to 4,741 s each on 4 vCPUs (AMD EPYC, Intel Xeon).", "r²SCAN relaxation, 128 runs (160 atoms): 96 to 1,049 s each on 16 vCPUs (AMD EPYC, Intel Xeon).", "HSE06 single point, 4 runs (160 atoms): 416 to 700 s each on 16 vCPUs (AMD EPYC, Intel Xeon)."]}